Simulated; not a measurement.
{"formula": "NaP", "space_group": "P2_12_12_1", "property": "self-trapping of a carrier as a small polaron", "of": {"carrier": "hole"}, "method": {"name": "r²SCAN supercell at one k-point, searched from several distortions in PBEsol, with the carrier's self-interaction avoided by taking its energy from an orbital of the distorted, neutral cell and its forces from a run with a twentieth of it", "program": "VASP 6.6.1, with our DFT code for the permittivities", "known_error": "In 34 cases in oxides and halides, of which only three were free holes, it agreed with measurement on whether a carrier traps itself."}, "notes": ["A starting distortion around a single atom was calculated for P, and for no other element.", "The remaining notes are on the crystal's structure and ground state.", "The gap in r²SCAN is typically 20 to 30% too narrow, by our tests."], "caution": "Some of these results are doubtful; see the notes after them.", "values": {"trapping_energy_eV": 0.0}, "structure": {"cell": {"a": 5.605, "b": 6.02, "c": 10.084}, "sites": [["Na", "4a", 0.1149, 0.1125, 0.4185], ["Na", "4a", 0.1557, 0.3349, 0.7843], ["P", "4a", 0.1121, 0.5566, 0.5338], ["P", "4a", 0.1543, 0.1798, 0.1166]], "relaxed_in": "r²SCAN", "starting_structure": "a measured one from the Crystallography Open Database"}, "ground_state": {"method": "r²SCAN", "program": "our DFT code", "energy_above_hull_meV_per_atom": 0, "magnetic_order": "none"}, "notes_on_the_results": {"notes": ["The supercell has 64 atoms, and its images lie 11.7 Å apart. In that cell, at one mean-value k-point, away from Γ, VASP relaxed six starting distortions with PBEsol, in which none bound the hole, and then the likeliest of them with r²SCAN. In r²SCAN, at that k-point, the undistorted cell's highest filled orbital is 92% on P and 8% on Na, counting only what lies within spheres about the atoms.", "No self-trapped hole was found. From the likeliest starting structure it spread too far to count as localised in both functionals, even when the forces that it exerts on the atoms were artificially increased. So the trapping energy is given as 0. A large polaron, wider than the cell, isn't ruled out.", "Another form of this crystal is 4 meV per atom lower, so this one may be unstable to a distortion that this supercell can't hold."]}, "run_times": {"this_property": ["Our DFT code, r²SCAN single point (16 atoms, 36 k-points): 12 s on 4 vCPUs (AMD EPYC).", "Our DFT code, r²SCAN DFPT Γ-point phonons, permittivity and Born charges with their ground state (16 atoms, 64 k-points, further k-points of its own for the field's response): 80 s on 16 vCPUs (AMD EPYC).", "pydefect, finite-size charge corrections: 3 s on 4 vCPUs (AMD EPYC)."]}}